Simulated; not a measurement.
{"formula": "Ca2BiNiO6", "space_group": "P2_1/m", "property": "Bader charges", "method": {"name": "r²SCAN+U (U = 2.4 eV on Ni), with Bader's analysis of the density", "program": "our DFT code", "known_error": "In our tests on over 100 crystals, our DFT code's and VASP's mean charges of an element differed by 0.01 e in the median, and by about 0.3 e at most, in perchlorates, where our DFT code's match a calculation with all the electrons."}, "notes": ["Sites are numbered by element in the order of the structure's list, and are given only where an element's atoms differ by 0.05 e or more.", "A Bader charge is not an oxidation state: in a salt it's usually smaller, and in an alloy it also counts how the atoms share the space.", "Our own script averages the atoms' charges, and gives any maximum of the density on a bond between two like atoms of a non-metal or metalloid to those atoms.", "Electrons between the atoms, as in an electride, count as an atom's unless the density has a maximum there.", "The values leave out spin–orbit coupling.", "The remaining notes are on the crystal's structure and ground state.", "r²SCAN+U can choose the wrong magnetic order, or give one to a crystal that really has none."], "caution": "The crystal's structure or ground state is in some doubt; see the notes after the results.", "structure": {"cell": {"a": 5.423, "b": 7.89, "c": 5.718, "beta": 91.7}, "sites": [["Ca", "2e", 0.0182, 0.25, 0.4174], ["Ca", "2e", 0.4759, 0.25, 0.9473], ["Ni", "2a", 0, 0, 0], ["Bi", "2d", 0.5, 0, 0.5], ["O", "2e", 0.6187, 0.25, 0.5421], ["O", "2e", 0.9012, 0.25, 0.0275], ["O", "4f", 0.1984, 0.0539, 0.6984], ["O", "4f", 0.2936, 0.0563, 0.1921]], "relaxed_in": "r²SCAN+U (U = 2.4 eV on Ni)", "starting_structure": "a guess, made by putting other elements into a known structure and scaling its cell"}, "values": {"mean_charges_e": {"Ca": 1.6, "Bi": 2.58, "Ni": 1.45, "O": -1.21}, "charges_of_unlike_sites_e": {"O1": -1.26, "O2": -1.1, "O3": -1.22, "O4": -1.22}, "mean_basin_volumes_Å3": {"Ca": 11.4, "Ni": 8.3, "Bi": 12.1, "O": 13.2}}, "ground_state": {"method": "r²SCAN+U", "program": "our DFT code", "energy_above_hull_meV_per_atom": 82, "magnetic_order": "ferromagnetic"}, "notes_on_the_results": {"notes": ["The remaining notes are on the crystal's structure and ground state.", "Another structure of this formula, one from the Materials Project in space group C2/m, lies 11 meV per atom below the crystal.", "The crystal comes out as a metal with its U, which suits insulators: a U favours moments, and an order of charges or orbitals that would open a gap can be missed."]}, "run_times": {"this_property": ["Our DFT code, r²SCAN+U single point with Bader charges (20 atoms, 480 k-points, spin-polarised): 2.1 min on 16 vCPUs (AMD EPYC)."]}}